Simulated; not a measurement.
{"formula": "Ag2MoTe4O12", "space_group": "C2/c", "property": "band gap under pressure", "method": {"name": "r²SCAN, from cells of slightly less and more volume with the shape and atoms relaxed, at 0 K", "program": "dft", "known_error": "In our tests of r²SCAN on nine mostly stiff crystals without moments, the gap's dE/d ln V was on average 1.0 eV from the measured one and its dE/dP 7 meV per GPa, though a soft crystal's error per GPa can be many times that."}, "notes": ["The slopes leave out spin–orbit coupling, which can change them.", "The remaining notes are on the crystal's structure and ground state.", "r²SCAN puts Cu's and Ag's filled d levels too high, so such a compound's gap is typically 0.8 to 1.5 eV too narrow, and can close."], "caution": "Some of these results are doubtful; see the notes after them.", "values": {"gap_slope_with_pressure_meV_per_GPa": null, "gap_slope_with_log_volume_eV": null, "least_direct_gap_slope_with_log_volume_eV": 2.85, "hydrostatic_bulk_modulus_GPa": 37.9}, "structure": {"cell": {"a": 17.642, "b": 5.764, "c": 11.513, "beta": 104.94}, "sites": [["Ag", "8f", 0.2135, 0.2253, 0.2672], ["Mo", "4e", 0, 0.3362, 0.25], ["Te", "8f", 0.0923, 0.2201, 0.5942], ["Te", "8f", 0.1552, 0.3248, 0.9305], ["O", "8f", 0.0107, 0.3746, 0.6336], ["O", "8f", 0.0214, 0.148, 0.1448], ["O", "8f", 0.1086, 0.4016, 0.3338], ["O", "8f", 0.1559, 0.157, 0.7496], ["O", "8f", 0.156, 0.4916, 0.5815], ["O", "8f", 0.2454, 0.0704, 0.0734]], "relaxed_in": "r²SCAN", "starting_structure": "a measured one from the Crystallography Open Database"}, "ground_state": {"method": "r²SCAN", "program": "dft", "energy_above_hull_meV_per_atom": 0, "band_gap_eV": 2.36, "band_gap_with_spin_orbit_eV": 2.28, "magnetic_order": "none"}, "notes_on_the_results": {"notes": ["With 2% less and more volume (steps of 0.02 in ln V), and the shape and atoms relaxed, the pressure changes by +0.82 and −0.70 GPa, which is a bulk modulus of 37.9 GPa. Each 1% of volume changes a by 0.10%, b by 0.53% and c by 0.25%, and the angles too.", "The r²SCAN gap changes by −86 meV when squeezed and by +43 meV when stretched. Those make no single slope, as the bottom of the conduction bands moves to another k-point when stretched. The squeezed side alone gives a dE/d ln V of 4.31 eV and the stretched side 2.13, and neither counts as a result.", "The least direct gap changes by −60 meV when squeezed and by +54 meV when stretched, so its dE/d ln V is 2.85 eV and its dE/dP is −75.0 meV per GPa."]}, "run_times": {"this_property": ["r²SCAN relaxation in a fixed cell, 9 runs (38 atoms, 80 k-points): from 52 s (5 steps) to 3.7 min (8 steps) on 16 vCPUs, summing to 19 min.", "r²SCAN single point with band energies, 3 runs (38 atoms, 25 k-points): from 21 s to 27 s (both of those: bands at 27 k-points) on 16 vCPUs (Intel Xeon), summing to 72 s.", "Together these used 5.5 vCPU-hours."]}}